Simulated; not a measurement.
{"formula": "La3Zn4Al4", "space_group": "Immm", "property": "electric field gradients and quadrupole couplings", "method": {"name": "r²SCAN", "program": "dft", "known_error": "In our tests on 74 crystals, none a known magnet or with a U, 83 quadrupole couplings lay typically 10% from the measured ones, but small ones can be far off, and in four salts with nearly degenerate d orbitals Fe's Mössbauer splittings were mostly 1.6 to 3 times too large."}, "notes": ["The gradients are for atoms at rest. Vzz is the tensor's principal value of largest size. A coupling is the size of eQVzz/h, for the isotope's tabulated quadrupole moment Q (Stone, IAEA, INDC(NDS)-0833, 2021). A site's number counts its element's sites in the structure's order.", "The gradients are those of the magnetic state, whose order, uneven filling of the orbitals or slight distortion can give a site a gradient or an asymmetry that the structure's symmetry forbids. Where it makes a site's atoms differ, the largest is given. An NQR line leaves out the hyperfine field of that order, which would split it."], "caution": "Some of these results are doubtful; see the notes after them.", "structure": {"cell": {"a": 4.183, "b": 4.389, "c": 26.727}, "sites": [["La", "2a", 0, 0, 0], ["La", "4j", 0.5, 0, 0.3501], ["Zn", "4i", 0, 0, 0.4514], ["Zn", "4j", 0.5, 0, 0.1931], ["Al", "4i", 0, 0, 0.2505], ["Al", "4j", 0.5, 0, 0.0969]], "relaxed_in": "r²SCAN", "starting_structure": "a calculated one from the Alexandria database"}, "values": {"sites": {"La1": {"Vzz_1e21_V_per_m2": 7.18, "asymmetry": 0.22, "isotope": "139La", "quadrupole_coupling_size_MHz": 35.8, "highest_NQR_line_MHz": 7.62}, "La2": {"Vzz_1e21_V_per_m2": 4.45, "asymmetry": 0.01, "isotope": "139La", "quadrupole_coupling_size_MHz": 22.2, "highest_NQR_line_MHz": 4.75}, "Zn1": {"Vzz_1e21_V_per_m2": 8.51, "asymmetry": 0.2, "isotope": "67Zn", "quadrupole_coupling_size_MHz": 25.1, "highest_NQR_line_MHz": 7.47}, "Zn2": {"Vzz_1e21_V_per_m2": 0.84, "asymmetry": 0.52, "isotope": "67Zn", "quadrupole_coupling_size_MHz": 2.47, "highest_NQR_line_MHz": 0.707}, "Al1": {"Vzz_1e21_V_per_m2": -2.18, "asymmetry": 0.31, "Vzz_axis": "along c", "isotope": "27Al", "quadrupole_coupling_size_MHz": 7.72, "highest_NQR_line_MHz": 2.27}, "Al2": {"Vzz_1e21_V_per_m2": 2.05, "asymmetry": 0.16, "Vzz_axis": "along a", "isotope": "27Al", "quadrupole_coupling_size_MHz": 7.27, "highest_NQR_line_MHz": 2.17}}}, "ground_state": {"method": "r²SCAN", "program": "dft", "energy_above_hull_meV_per_atom": 35, "magnetic_order": "ferromagnetic", "kind_of_order_is_decided_in_this_method": false}, "notes_on_the_results": {"notes": ["By Löwdin's projections, Al1's p orbital along the axis of Vzz holds 1.03 electrons, and the two across it 0.81 each on average; Al2's p orbital along the axis of Vzz holds 0.83 electrons, and the two across it 0.99 each on average. These counts move charge from anions to cations, so they compare only between sites with like neighbours, and to about 0.03 electron. In our tests such counts followed large changes of a gradient, but not always those of about 10%.", "At La1, La2, Zn1 and Zn2, a coarser mesh of k-points may change the gradient by up to a quarter, or by 0.04 × 10²¹ V/m² where it is small.", "The remaining notes are on the crystal's structure and ground state.", "The magnetic order is undecided, since a rougher run with opposed spins, which are slight within the atomic spheres, ended near or below parallel spins and wasn't followed up. DFT often gives a metal weak moments that the real one lacks, so this one's may not be real."]}, "run_times": {"this_property": ["r²SCAN single point with electric field gradients, 2 runs (11 atoms, spin-polarised): 32 s (400 k-points) and 56 s (880 k-points) on 16 vCPUs (AMD EPYC).", "r²SCAN single point (11 atoms, 400 k-points, spin-polarised): 45 s on 16 vCPUs (AMD EPYC).", "Together these used 35 vCPU-minutes."]}}